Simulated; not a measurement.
{"formula": "Rb2S", "space_group": "Fm-3m", "property": "surface energy and band edges", "of": {"face": "(1 1 0)", "termination": "Rb2S, with Rb2S at 2.72 Å beneath it as cut"}, "method": {"name": "r²SCAN+rVV10 on a slab, with HSE06 for the band edges that are marked so", "program": "dft", "known_error": "In our tests on ten faces, ionisation energies were on average 0.4 eV off in HSE06 and 0.8 in r²SCAN, and up to 1.1 and 1.7 too low (MgO), and seven faces' affinities 0.3 and 0.4 eV off on average, and up to 0.9 and 1.2; the surface energy is untested."}, "notes": ["The band edges are the crystal's own, and leave out the face's states in the gap.", "The cut breaks 9.5 Rb–S (3.34 Å) bonds per nm², for the two new faces together.", "The slab is bare and stoichiometric. A learned potential (PET-OMat) chose its cut and starting positions, from which r²SCAN+rVV10 relaxed it, with its middle held. A reconstruction may have been missed.", "The remaining notes are on the crystal's structure and ground state.", "The gap in r²SCAN+rVV10 is typically 20 to 30% too narrow, by our tests."], "structure": {"cell": {"a": 7.707}, "sites": [["Rb", "8c", 0.25, 0.25, 0.25], ["S", "4a", 0, 0, 0]], "relaxed_in": "r²SCAN+rVV10", "starting_structure": "a measured one from the Crystallography Open Database", "slab": {"atoms": 24, "thickness_A": 21.8, "surface_cell": {"a": 5.45, "b": 7.71, "gamma": 90.0}}}, "values": {"surface_energy_J_per_m2": 0.32, "ionisation_energy_eV": 3.61, "electron_affinity_eV": 1.33, "ionisation_energy_hse06_eV": 4.0, "electron_affinity_hse06_eV": 1.03, "gap_at_face_eV": 2.08, "filled_surface_states_above_valence_top_eV": 0.2, "tensile_surface_stress_averaged_over_directions_N_per_m": 0.2, "outer_atoms_move_out_from_slab_middle_A": {"S": -0.17, "Rb": 0.03}}, "ground_state": {"method": "r²SCAN+rVV10", "program": "dft", "energy_above_hull_meV_per_atom": 0, "magnetic_order": "none"}, "notes_on_the_results": {"notes": ["Another cut of this face gives 0.3 J/m²."]}, "run_times": {"this_property": ["The learned potential PET-OMat, first guess at the structure, which DFT may not use (3 atoms): 10 s on 4 vCPUs (AMD EPYC).", "The learned potential PET-OMat, screening and relaxations of candidate slabs, 3 runs (at most 128 atoms): from 27 s (1 face) to 57 s (8 faces) on 16 vCPUs, summing to 1.9 min.", "r²SCAN+rVV10 relaxation in a fixed cell (12 atoms, 9 k-points, cell with vacuum, 4 steps): 12 s on 4 vCPUs (Intel Xeon).", "r²SCAN+rVV10 relaxation in a fixed cell, 7 runs (cell with vacuum): from 7 s (18 atoms, 9 k-points, 2 steps) to 31 s (48 atoms, 6 k-points, 4 steps) on 16 vCPUs (AMD EPYC), summing to 2.4 min.", "r²SCAN+rVV10 single point, 12 runs: from 5 s (3 atoms, 108 k-points) to 27 s (36 atoms, 3 k-points, cell with vacuum) on 4 vCPUs (AMD EPYC), summing to 2.8 min.", "r²SCAN+rVV10 single point, 4 runs (8 k-points, cell with vacuum): from 18 s (36 atoms) to 34 s (48 atoms) on 16 vCPUs (AMD EPYC), summing to 95 s.", "r²SCAN+rVV10 single point with band energies, 4 runs (cell with vacuum): from 9 s (18 atoms, 16 k-points, bands at 12 k-points) to 47 s (48 atoms, 8 k-points, bands at 18 k-points) on 16 vCPUs, summing to 1.9 min.", "r²SCAN+rVV10 single point with band energies, 2 runs (3 atoms, bands at 1 k-point): 4 s (5×5×5 k-mesh) and 4 s (4×4×4 k-mesh) on 4 vCPUs (Intel Xeon).", "HSE06 single point with band energies (3 atoms, 5×5×5 k-mesh, bands at 1 k-point): 9 s on 16 vCPUs (AMD EPYC).", "HSE06 single point, 4 runs (cell with vacuum): from 14 s (12 atoms, 9 k-points) to 40 s (36 atoms, 3 k-points) on 16 vCPUs (AMD EPYC), summing to 1.8 min.", "Together these used 2.8 vCPU-hours.", "These runs were for 4 cuts of its faces together."]}}